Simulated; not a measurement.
{"formula": "ZnCr2O4", "space_group": "Fd-3m", "property": "relaxed structure and ground state", "method": {"name": "PBE", "program": "VASP 6.6.1", "in_general": "The crystal is relaxed with density functional theory in VASP, a plane-wave PAW code, using PBE, a GGA functional, with spin. DFT starts from a learned potential's guess (PET-MAD or PET-OMat) where that lies near the starting structure, and from the starting structure too where the guess goes far. A few collinear magnetic orders are tried wherever a moment survives, and the relaxation keeps the starting symmetry unless such an order lowers it. All this is at 0 K, for perfectly ordered crystals, without zero-point energy, spin–orbit coupling, a Hubbard U or long-range dispersion forces. VASP gives the energies, forces and stresses, and our own optimiser moves the atoms and the cell, with the stress corrected for the finite cutoff."}, "structure": {"origin_choice": 2, "cell": {"a": 8.386}, "sites": [["Zn", "8a", 0.125, 0.125, 0.125], ["Cr", "16d", 0.5, 0.5, 0.5], ["O", "32e", 0.2616, 0.2616, 0.2616]], "relaxed_in": "PBE", "starting_structure": "a measured one from the Crystallography Open Database", "before_relaxation": {"space_group": "Fd-3m", "origin_choice": 2, "cell": {"a": 8.329}, "sites": [["Zn", "8a", 0.125, 0.125, 0.125], ["Cr", "16d", 0.5, 0.5, 0.5], ["O", "32e", 0.2666, 0.2666, 0.2666]]}}, "values": {"volume_Å3_per_atom": 10.53, "density_g_per_cm3": 5.26, "formation_energy_eV_per_atom": -1.87, "band_gap_eV": 1.64, "least_direct_gap_eV": 1.64, "magnetic_order": "antiferromagnetic", "net_spin_moment_μB_per_formula_unit": 0.0, "largest_atomic_spin_moment_μB": 2.34}, "measured": ["Measured at 298 K: a = 8.329 Å (Levy, American Mineralogist, 2005; COD 9003703). The relaxed volume is 2.1% larger. In the measured cell, the relaxed fractional coordinates put every atom within 0.08 Å of its measured place."], "notes_on_the_results": {"notes": ["Relaxed ZnCr₂O₄: space group Fd-3m, 14 atoms in the primitive cell, 10.53 Å³ per atom, 5.26 g/cm³", "Neighbours: Zn has 4 O at 1.98 Å [ZnO₄ tetrahedron]. Cr has 6 O at 2.00 Å [CrO₆ octahedron, angles 84 to 96°]. O has 1 Zn at 1.98 Å and 3 Cr at 2.00 Å. The shortest Cr–Cr distance is 2.96 Å, Zn–Cr 3.48 Å and Zn–Zn 3.63 Å.", "Formation energy: −1.870 eV per atom, from hcp Zn (space group P6_3/mmc), antiferromagnetic bcc Cr (space group Im-3m) and O₂ molecules.", "Magnetism: antiferromagnetic, with no net moment. Spins are opposed in 2/3 of the Cr–Cr pairs at 2.96 Å. The spins form (210) layers 0.9 Å apart, two up and two down. The moments within atomic spheres, whose radii are about 0.4 of each atom's shortest bond and so grow with it, are Cr ±2.34 μB.", "This is the lowest state found from six collinear starts. On the structure relaxed from parallel spins, rougher runs with fewer k-points give the states these energies in meV per Cr, by the share of Cr–Cr pairs that are opposed: this order (2/3 at 2.98 Å and 1/3 at 5.15 Å), −57; 2/3 at 2.98 Å and 2/3 at 5.15 Å, −53; half at 2.98 Å and half at 5.15 Å, −40; 1/3 at 2.98 Å and 2/3 at 5.15 Å, −31; parallel, 0. With each relaxed and with the full k-points, this state lies 64 meV per Cr below parallel spins. The list leaves out the state without moments, which lies at +1328.", "This order strains the crystal by up to 0.5% and shifts atoms by up to 0.02 Å, which is averaged out in the structure above.", "Band gap (PBE): 1.64 eV, direct. That is in the zone of the magnetic cell, which is twice as large as the crystal's primitive cell and folds its bands."]}, "run_times": {"this_calculation": ["VASP, PBE single point, 7 runs (14 atoms): from 14 s (3×3×3 k-mesh, light settings) to 74 s (5×5×5 k-mesh, spin-polarised) on 16 vCPUs, summing to 4.7 min.", "VASP, PBE single point, 4 runs (28 atoms, spin-polarised): from 2.6 min (32 k-points, light settings) to 5.2 min (64 k-points) on 32 vCPUs (AMD EPYC), summing to 15 min.", "The learned potential PET-OMat, finite-difference Hessian to precondition DFT's relaxation, 3 runs: from 10 s (14 atoms) to 16 s (28 atoms) on 4 vCPUs (AMD EPYC), summing to 42 s.", "VASP, PBE relaxation (14 atoms, 3×3×3 k-mesh, spin-polarised, 2 steps): 47 s on 16 vCPUs (AMD EPYC).", "VASP, PBE relaxation, 2 runs (28 atoms, 3×3×3 k-mesh, spin-polarised, 3 steps): 5.2 to 5.4 min each on 32 vCPUs (AMD EPYC).", "VASP, PBE single point with band energies (28 atoms, 64 k-points, bands at 117 k-points, spin-polarised): 27 min on 32 vCPUs (Intel Xeon).", "Together these used 30 vCPU-hours."]}}